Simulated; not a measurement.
{"formula": "HoAl3(BO3)4", "space_group": "R32", "property": "point defect", "of": {"defect": "Mg on Al's site"}, "method": {"name": "HSE06 supercell at one k-point, with the atoms held where r²SCAN left them after a search in PBEsol, and corrected for its size", "program": "VASP 6.6.1, with our DFT code for the band gap and the permittivities, and pydefect 0.10.1 for the correction", "known_error": "Only two deep acceptors' levels were checked, which were 0.06 and 0.13 eV deeper than measured; it binds localised holes less deeply than our study in r²SCAN, by up to 2 eV in the widest gaps."}, "notes": ["Charges from +1 to −1 were calculated, in a supercell of 120 atoms whose images lie 11.0 Å apart. There, at one mean-value k-point, away from Γ, VASP relaxed ten defect structures with PBEsol, and then, with r²SCAN, the best at each charge that the defect held. A relaxation stops, often at its first step in the second functional, once it is predicted to gain under 4 meV more in the first or 8 meV in the second, and that gain is counted. One that runs out of steps may have up to 50 meV left. The size correction (after Kumagai and Oba) uses a static permittivity of 9.7 to 11.0 by axis.", "Only the nearest neighbours are listed, so longer bonds may be left out.", "The remaining notes are on the crystal's structure and ground state.", "Ho is calculated as trivalent, with its 4f electrons held in the core, so their moment and levels are left out. Its PAW file is pslibrary's, regenerated with an added f projector that was set by agreement with VASP.", "The gap in r²SCAN is usually too narrow, but the 4f levels that are left out, above all Pr's and Tb's, can really lie inside a wide gap, and make the real one narrower still."], "caution": "Some of these results are doubtful; see the notes after them.", "structure": {"cell": {"a": 9.276, "c": 7.208}, "sites": [["Ho", "3a", 0, 0, 0], ["Al", "9d", 0.5556, 0, 0], ["B", "3b", 0, 0, 0.5], ["B", "9e", 0.4433, 0, 0.5], ["O", "9e", 0.5916, 0, 0.5], ["O", "9e", 0.8512, 0, 0.5], ["O", "18f", 0.033, 0.2164, 0.1872]], "relaxed_in": "r²SCAN", "starting_structure": "a measured one from the Crystallography Open Database"}, "values": {"host_band_gap_eV": 7.53, "stable_charges": [0, -1], "further_charges_may_be_stable": true, "transition_levels": [{"charges": "0/-1", "above_valence_band_eV": 0.84, "below_conduction_band_eV": 6.69}]}, "ground_state": {"method": "r²SCAN", "program": "our DFT code", "energy_above_hull_meV_per_atom": 0, "magnetic_order_without_4f_moments": "none"}, "notes_on_the_results": {"notes": ["VASP then ran HSE06 on two of the defect's structures and on the perfect cell, with the atoms held. Those are the states that were stable in r²SCAN or might become so, and the hybrid hasn't tested any other charge. The valence-band top is the perfect cell's highest level, moved by r²SCAN's step from its k-point to the true top, and the gap of 7.5 eV is HSE06's by our DFT code. The 4f electrons of Ho are held in the core, so any band edge, level or trapping that they would bring is left out.", "As the Fermi level rises through the gap, the defect's charge goes from 0 to −1. (0/−1) lies 0.84 eV above the valence-band top and 6.69 eV below the conduction-band bottom. No positive state was found to be stable in the gap (but no starting structure put a second hole into the first one's distortion).", "Counting from the valence-band top, the study from r²SCAN's energies, in the same gap, has (0/−1) at 1.75 eV. That study's energy at a charge of 0 isn't plain r²SCAN's, whose self-interaction tends to spread a carrier. The trapped hole's energy is taken from its orbital, as calculated in the same structure without that carrier.", "At a charge of −1, it has 6 O at 1.98 to 2.04 Å, where Al had 6 O at 1.86 to 1.93 Å. At a charge of 0, with one unpaired electron and 68% of the atoms' spin on one O, it has 6 O at 1.97 to 2.19 Å, where Al had 6 O at 1.86 to 1.93 Å.", "With self-interaction taken out, the study in r²SCAN traps a hole 1.75 eV from the valence-band top, at a charge of 0. Methods can differ by half an eV or more on such a carrier, even on one structure.", "At a charge of +1, r²SCAN's own state would be stable. It is left out, since this method can't put a further hole's energy on the same footing as the trapped first one's, so the defect may well turn positive.", "HSE06 often makes so wide a gap too narrow, by a few tenths of an eV or, in the widest, by over 2 eV, so levels may lie further from one edge or both than is given, and one just inside the true gap may be missed."]}, "run_times": {"this_property": ["Our DFT code, r²SCAN single point (20 atoms, 4×4×4 k-mesh): 17 s on 4 vCPUs (Intel Xeon).", "Our DFT code, HSE06 single point with band energies (20 atoms, 28 k-points, bands at 4 k-points): 47 s on 16 vCPUs (Intel Xeon).", "Our DFT code, r²SCAN single point with band energies (20 atoms, 100 k-points, bands at 4 k-points): 16 s on 4 vCPUs (Intel Xeon).", "Our DFT code, r²SCAN DFPT Γ-point phonons, permittivity and Born charges with their ground state (20 atoms, 4×4×4 k-mesh): 4.5 min on 16 vCPUs (AMD EPYC).", "pydefect, finite-size charge corrections, 17 runs: 2 to 4 s each on 4 vCPUs, summing to 43 s.", "Its runs, timed or not, include those on the perfect crystal, and the semilocal search for the defect's structures."]}}